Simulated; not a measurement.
{"formula": "Li5NbO5", "space_group": "C2/m", "property": "Seebeck coefficient against doping and temperature", "of": {"carriers": "electrons"}, "method": {"name": "Boltzmann equation at a constant relaxation time, on HSE06's bands with spin–orbit coupling, as our own script fitted them to its levels and r²SCAN's", "program": "The DFT code and BoltzTraP2 26.3.1"}, "notes": ["BoltzTraP2 interpolated the bands from 528 k-points that symmetry leaves distinct, and misses further points near the edges by about 2 meV.", "Each mass is that of one parabolic band with as many electrons and the same conductivity or Seebeck coefficient.", "While one sign of carrier conducts, the coefficient depends on how the relaxation time changes with energy, and not on its length. The second set of values has scattering in proportion to the density of states, which in doped crystals missed measurements by more, nearly always falling short, and sometimes had the wrong sign.", "Doping only moves the Fermi level in the static crystal's bands, which is crude at 10²¹ per cm³. Phonon drag and polarons are left out, and whether the crystal can be so doped or so heated isn't calculated.", "The remaining notes are on the crystal's structure and ground state.", "In a wide-gap oxide of Ti, V, Nb, Ta, Mo or W, the gap in r²SCAN is typically 0 to 15% below the measured edge of absorption, by our tests."], "caution": "Some of these results are doubtful; see the notes after them.", "values": {"net_doping_per_cm3": [1e+18, 1e+19, 1e+20, 1e+21], "seebeck_coefficient_microvolt_per_K": {"300 K": [-609, -413, -231, -88], "600 K": [-722, -524, -329, -152], "900 K": [-777, -579, -382, -194]}, "seebeck_coefficient_with_scattering_by_density_of_states_microvolt_per_K": {"300 K": [-504, -309, -136, -55], "600 K": [-637, -439, -250, -106], "900 K": [-713, -515, -320, -153]}, "seebeck_coefficient_by_axis_microvolt_per_K": {"best conducting": {"300 K": [-623, -427, -245, -98], "600 K": [-737, -539, -343, -162], "900 K": [-789, -590, -393, -202]}, "second": {"300 K": [-576, -380, -194, -43], "600 K": [-670, -471, -276, -101], "900 K": [-724, -526, -329, -146]}, "third": {"300 K": [-593, -396, -213, -73], "600 K": [-693, -495, -300, -119], "900 K": [-738, -540, -342, -150]}}, "conductivity_over_relaxation_time_1e18_per_ohm_m_s": {"300 K": [0.025, 0.25, 2.4, 20], "600 K": [0.021, 0.21, 2.0, 18], "900 K": [0.019, 0.19, 1.8, 17]}, "conductivity_over_relaxation_time_by_axis_1e18_per_ohm_m_s": {"best conducting": {"300 K": [0.051, 0.51, 5.0, 47], "600 K": [0.048, 0.48, 4.7, 46], "900 K": [0.045, 0.45, 4.5, 44]}, "second": {"300 K": [0.02, 0.2, 1.8, 9.2], "600 K": [0.012, 0.12, 1.1, 7.4], "900 K": [0.0082, 0.081, 0.79, 6.1]}, "third": {"300 K": [0.0039, 0.039, 0.36, 2.5], "600 K": [0.0027, 0.027, 0.26, 2.1], "900 K": [0.0021, 0.021, 0.2, 1.7]}}, "fermi_level_above_the_conduction_band_bottom_eV": {"300 K": [-0.11, -0.05, 0.02, 0.12], "600 K": [-0.29, -0.17, -0.05, 0.1], "900 K": [-0.5, -0.32, -0.14, 0.07]}, "conductivity_mass_in_electron_masses": {"300 K": [1.1, 1.1, 1.2, 1.4], "600 K": [1.4, 1.4, 1.4, 1.5], "900 K": [1.5, 1.5, 1.5, 1.6]}, "seebeck_mass_in_electron_masses": {"300 K": [2.5, 2.5, 2.7, 3.1], "600 K": [2.9, 2.9, 3.0, 3.1], "900 K": [3.0, 3.0, 3.0, 3.0]}, "highest_power_factor_over_relaxation_time_1e10_W_per_m_K2_s": {"300 K": 17, "600 K": 43, "900 K": 65}, "doping_at_that_power_factor_per_cm3": {"300 K": 5e+20, "600 K": 1e+21, "900 K": 1e+21}, "seebeck_coefficient_at_that_power_factor_microvolt_per_K": {"300 K": -132, "600 K": -152, "900 K": -194}, "gap_of_these_bands_eV": 4.63}, "structure": {"cell": {"a": 9.673, "b": 4.01, "c": 5.788, "beta": 108.77}, "sites": [["Li", "2a", 0, 0, 0], ["Li", "4i", 0.2875, 0, 0.1555], ["Li", "4i", 0.3091, 0, 0.6384], ["Nb", "2c", 0, 0, 0.5], ["O", "2d", 0, 0.5, 0.5], ["O", "4i", 0.1462, 0, 0.3263], ["O", "4i", 0.1576, 0, 0.8179]], "relaxed_in": "r²SCAN", "starting_structure": "a calculated one from the Materials Project"}, "ground_state": {"method": "r²SCAN", "program": "dft", "energy_above_hull_meV_per_atom": 10, "magnetic_order": "none"}, "notes_on_the_results": {"notes": ["The bands are r²SCAN's, corrected by a fit to HSE06's own levels at 66 k-points. Near the edges the fit misses a point that is left out of it by about 3 meV, on average.", "The bands have a gap of 4.63 eV, against a gap of 3.59 eV in r²SCAN with spin–orbit coupling.", "Within 0.3 eV of their bottom, the conduction bands have minima at Γ (one valley), at the zone-boundary point k = (1, 0, −0.5) (one valley, 0.03 eV higher) and at a point near k = (0.65, 0, −0.26) (2 valleys, 0.17 eV higher). Here k is in the reciprocal axes of the conventional cell. Valleys with a barrier of under 15 meV between them count as one.", "The values without an axis are for grains of all orientations side by side. In so low a symmetry the axes are the conductivity's principal ones, which are found anew at each doping and temperature. It can conduct under 5% as well along the third as it does at best, so the coefficient there is of little use.", "The highest power factor is sought among the dopings of 10¹⁷ to 10²¹ per cm³ that give the coefficient the carriers' own sign, and leave the Fermi level within 0.5 eV of the gap. At 600 and 900 K it is still rising at one of those limits.", "The remaining notes are on the crystal's structure and ground state.", "Learned potentials relaxed some other structures of this formula and put them higher, and DFT didn't calculate them, so one may still be lower."], "on_the_method": {"known_error": "In our only tests with gaps over 1 eV in r²SCAN, on three oxides and TiCoSb, whose gaps reach 2.2 eV, it fell short of all 14 measured coefficients, typically by a third."}}, "run_times": {"this_property": ["r²SCAN+SOC single point with band energies, 7 runs (11 atoms, 100 k-points): from 6 s (bands at 18 k-points) to 15 s (bands at 148 k-points) on 16 vCPUs (AMD EPYC), summing to 76 s.", "Gaussian-process model of a hybrid's correction to the bands, 3 runs: 2 to 3 s each on 4 vCPUs, summing to 7 s.", "HSE06+SOC single point with band energies, 2 runs (11 atoms, 50 k-points, light settings): 35 s (bands at 20 k-points) and 55 s (bands at 28 k-points) on 16 vCPUs (AMD EPYC).", "BoltzTraP2, band interpolation and Boltzmann transport (11 atoms, 9 bands, 528 irreducible k-points): 9 s on 4 vCPUs (Intel Xeon).", "BoltzTraP2, band interpolation and search for valleys (11 atoms, 9 bands, 528 irreducible k-points): 5 s on 4 vCPUs (Intel Xeon).", "Together these used 46 vCPU-minutes."]}}